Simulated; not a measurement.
{"formula": "HgCd2SeS2", "space_group": "Cmc2_1", "property": "second-order optical susceptibility", "method": {"name": "r²SCAN perturbation theory to third order, for the electrons at low frequency with the ions held, on the structure from r²SCAN+rVV10", "program": "The DFT code, with our own scripts for the figures over directions", "known_error": "In our tests on CdTe, ZnGeP₂, GaAs and ZnO, whose gaps in r²SCAN are under 1.5 eV, the largest entries were 1.2, 1.2, 1.35 and 3.2 times those measured with infrared light (ZnO's by Zu et al., arXiv:2304.14532), and a smaller entry was far rougher."}, "notes": ["The response has local fields but no excitons, and keeps r²SCAN's own gap, which is about 0.9 eV on its k-mesh, though a mesh can miss the band edges.", "d is half of χ⁽²⁾, in Voigt's notation with x, y and z along a, b and c. Symmetry, and Kleinman's at low frequency, gives the entries that aren't listed, and all change sign in the inverted crystal.", "A powder's d is Kurtz and Perry's root mean square over orientations, which ignores phase matching. The largest d is a size, without its sign.", "The tests that give the known error had no compound of Hg.", "The values leave out spin–orbit coupling.", "The remaining notes are on the crystal's structure and ground state.", "Without spin–orbit coupling, a narrow gap in r²SCAN+rVV10 of a compound of Sb, Te, Hg or Tl can be too wide as well as too narrow."], "structure": {"cell": {"a": 12.623, "b": 7.278, "c": 6.87}, "sites": [["Hg", "4a", 0, 0.1774, 0], ["Cd", "8b", 0.1722, 0.3383, 0.4831], ["Se", "4a", 0, 0.1718, 0.6115], ["S", "8b", 0.1696, 0.3363, 0.114]], "relaxed_in": "r²SCAN+rVV10", "starting_structure": "a calculated one from the Alexandria database"}, "values": {"powder_d_pm_per_V": 20.1, "largest_d_with_pump_and_harmonic_polarised_alike_pm_per_V": 35.7, "light_polarised_for_that_d": "along c", "d_pm_per_V": {"d33": -35.7, "d32": 19.0, "d31": 18.5}, "refractive_indices_for_light_polarised": {"along a": 2.601, "along b": 2.601, "along c": 2.622}, "miller_ratio_pm_per_V": 0.103}, "ground_state": {"method": "r²SCAN+rVV10", "program": "dft", "energy_above_hull_meV_per_atom": 29, "magnetic_order": "none"}, "notes_on_the_results": {"notes": ["Miller's ratio is the powder's d over the cube of the mean linear susceptibility. The run bounds its own numerical error at 0.03 pm/V in an entry of d."]}, "run_times": {"this_property": ["r²SCAN DFPT Raman tensors and χ⁽²⁾ with their ground state (12 atoms, 4×4×4 k-mesh, 6×6×6 k-mesh for the density and further k-points of its own for the field's response): 16 min on 16 vCPUs (AMD EPYC)."]}}